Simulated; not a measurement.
{"material": "amorphous Ga₂O₃", "defect": "electrons trapped by the film itself, singly and as a closed-shell pair", "method": "These results are calculated by density functional theory, in the hybrid HSE06 unless a key names another functional. The film is modelled by 6 periodic cells, with no surface, which were chosen from 8 for a low energy and a wide gap. First the learned potential PET-MAD-S 1.6 quenched them from the melt at about 50 K/ps, with springs to keep hot anions from pairing. r²SCAN then aged each by keeping whichever of over 100 local disturbances lowered it, and r²SCAN+rVV10 relaxed it to zero stress. Plain r²SCAN then relaxed its atoms once more. Each site is one cell, with the deepest trap that was found in it at each charge. A pair can lie elsewhere than a single carrier, or switch several bonds, so U needn't be one trap's. Our plane-wave PAW DFT code relaxed each charge at fixed volume and spin, first in r²SCAN (500 eV) from distorted starts and from the neighbouring charges' structures, and then in HSE06 (450 eV) from the best of those, at the k-point (¼, ¼, ¼), with Γ too for the band edges. Spin–orbit coupling and zero-point motion are left out. Charged cells have Kumagai and Oba's correction, and vertical levels that of Gake et al., both in our own code, with the film's dielectric constants from perturbation theory in r²SCAN, at Γ in one to three of its cells.", "known_error": "In our tests, mostly on vacancies, H and main-group guests in oxides and nitrides, a site's thermodynamic level in HSE06 moved by 0.05 eV in VASP at the same structures (root mean square), by 0.2 in a cell four times as large, and by 0.2 with 60% more starts, which moved a mean of six sites by 0.1. Most hardly moved, and a few by 1 eV or more. Those starts moved HSE06's vertical levels by 0.4 eV, and formation energies in both HSE06 and r²SCAN by 0.2, apart from two sites in Si₃N₄. Where we compared them, HSE06's gaps of such cells lay from about 1.5 eV under measured ones (SiO₂ and AlN) to about 1 over (Nb₂O₅), so whether a level near an edge is in a real film's gap isn't settled.", "check_against_measurements": "In HSE06, eleven vertical levels in amorphous oxides were 0.9 eV from measured absorption, photoemission and detrapping energies (root mean square), which misses our bar of 0.6, though an absorption also has the attraction that these leave out. The error in a change was 1.2 eV, against 2.1 for predicting none. HSE06's thermodynamic levels in two silicate glasses failed against redox potentials in melts: under 80% of pairs were in order, and changes were worse than predicting none. A melt compensates each charge and these cells don't, and the errors follow the defect's charge, by about 1 eV for each unit.", "definitions": "A level is the Fermi level at which two relaxed charges are equal in energy, whatever barrier lies between them. A vertical level keeps the atoms of its first charge, and has no attraction between electron and hole. Each method's edges are its own highest filled and lowest empty levels of the same cell with nothing added. They can be tail states, and they and the film's own traps can lie on the miscoordinated atoms that a fast quench leaves. U is the level at which a charge gains an electron less that at which it loses one. A carrier counts as spread if under about half of it lies in a sphere of 15 atoms' volume. So small a cell can't hold a shallow, hydrogen-like state. A state with no unpaired electron is spin-restricted. Each method has its own state of each charge, which is the lowest that it found, except that one with a spread carrier has to be 0.7 eV lower to count. Charges that weren't tried can be lower, as the film itself can trap further carriers. A bond is any contact within 0.45 Å of the covalent radii's sum that no third atom bridges at over 80°. An atom's spin or share is that in its Voronoi cell.", "charges_tried": ["0", "−1", "−2"], "site": "2 of 6", "the_host_cells_atoms_by_number_of_bonds_in_r2scan": {"Ga": {"4": 19, "5": 19, "6": 4}, "O": {"2": 2, "3": 53, "4": 8}}, "structure_before_relaxing_made_from_the_r2scan_host": {"lattice_angstrom": [[10.772, 0.074, 0.26], [0.074, 10.744, 0.221], [0.26, 0.223, 10.659]], "positions_angstrom": {"Ga1": [8.66, 9.15, 8.93], "Ga2": [5.09, 0.14, 0.2], "Ga3": [2.61, 4.61, 4.23], "Ga4": [6.27, 3.37, 10.54], "Ga5": [1.39, 2.46, 10.1], "Ga6": [2.58, 6.67, 6.36], "Ga7": [7.23, 2.0, 4.93], "Ga8": [5.84, 1.56, 8.2], "Ga9": [10.03, 5.46, 1.34], "Ga10": [8.7, 2.37, 1.81], "Ga11": [0.92, 3.1, 2.36], "Ga12": [4.63, 1.23, 5.63], "Ga13": [4.9, 5.85, 9.79], "Ga14": [5.24, 5.26, 2.27], "Ga15": [0.95, 8.96, 5.02], "Ga16": [7.4, 4.46, 7.57], "Ga17": [3.65, 9.39, 5.98], "Ga18": [5.76, 6.94, 7.0], "Ga19": [5.61, 9.08, 8.8], "Ga20": [10.11, 10.98, 7.26], "Ga21": [9.74, 5.95, 9.29], "Ga22": [10.93, 10.79, 10.36], "Ga23": [0.41, 8.39, 1.91], "Ga24": [4.31, 2.28, 2.69], "Ga25": [1.49, 1.57, 4.85], "Ga26": [3.27, 7.55, 3.47], "Ga27": [2.95, 7.79, 0.25], "Ga28": [2.09, 5.26, 9.38], "Ga29": [6.81, 7.63, 3.38], "Ga30": [5.12, 10.07, 3.13], "Ga31": [4.14, 4.08, 7.22], "Ga32": [7.16, 9.95, 5.97], "Ga33": [2.99, 10.2, 9.19], "Ga34": [10.86, 6.23, 4.3], "Ga35": [8.72, 1.88, 9.46], "Ga36": [8.7, 7.21, 5.88], "Ga37": [10.79, 3.38, 7.6], "Ga38": [7.86, 4.56, 4.27], "Ga39": [0.92, 8.17, 8.23], "Ga40": [8.25, 9.91, 1.34], "Ga41": [9.87, 0.3, 3.76], "Ga42": [7.17, 7.0, 0.48], "O43": [4.91, 7.31, 8.68], "O44": [9.12, 5.75, 4.71], "O45": [6.49, 4.9, 9.56], "O46": [9.9, 7.72, 8.8], "O47": [0.0, 9.32, 3.41], "O48": [5.4, 2.18, 4.23], "O49": [10.19, 9.26, 0.9], "O50": [7.25, 8.33, 9.73], "O51": [1.88, 8.6, 6.65], "O52": [7.67, 6.41, 7.15], "O53": [7.63, 8.35, 4.84], "O54": [10.49, 6.78, 2.52], "O55": [9.76, 1.83, 7.86], "O56": [1.87, 6.68, 4.57], "O57": [4.22, 7.48, 5.95], "O58": [7.63, 2.39, 0.34], "O59": [6.4, 0.94, 6.41], "O60": [3.78, 5.7, 3.22], "O61": [2.92, 0.62, 5.48], "O62": [0.81, 2.96, 5.79], "O63": [2.79, 2.83, 3.59], "O64": [4.08, 10.0, 7.77], "O65": [4.41, 2.29, 7.21], "O66": [3.24, 6.23, 10.67], "O67": [2.99, 4.82, 6.01], "O68": [8.68, 9.83, 7.24], "O69": [0.93, 4.59, 3.46], "O70": [6.25, 10.74, 9.34], "O71": [5.49, 6.38, 0.83], "O72": [2.75, 9.14, 4.31], "O73": [7.65, 3.6, 5.84], "O74": [6.44, 10.37, 1.71], "O75": [6.34, 8.75, 7.12], "O76": [7.81, 8.09, 1.88], "O77": [0.24, 10.02, 8.37], "O78": [5.3, 10.18, 4.97], "O79": [8.8, 10.69, 10.13], "O80": [8.27, 0.46, 4.75], "O81": [1.9, 0.68, 9.81], "O82": [10.39, 1.86, 10.51], "O83": [0.31, 10.75, 5.48], "O84": [5.05, 8.21, 3.03], "O85": [5.1, 2.04, 10.06], "O86": [1.62, 6.39, 7.92], "O87": [5.66, 5.04, 6.9], "O88": [9.98, 3.72, 1.88], "O89": [4.32, 9.54, 10.5], "O90": [10.46, 7.62, 5.7], "O91": [0.43, 1.56, 3.26], "O92": [6.69, 5.75, 3.37], "O93": [9.4, 4.57, 8.15], "O94": [3.77, 4.57, 8.93], "O95": [4.09, 0.6, 1.95], "O96": [7.28, 2.7, 8.48], "O97": [0.46, 5.71, 10.17], "O98": [2.0, 8.68, 9.66], "O99": [8.96, 0.56, 2.13], "O100": [8.76, 5.98, 10.94], "O101": [7.85, 2.97, 3.35], "O102": [5.19, 3.55, 1.62], "O103": [2.24, 8.05, 1.91], "O104": [1.3, 3.58, 8.66], "O105": [1.89, 3.05, 0.83]}}, "gap_in_hse06_ev": 3.72, "gap_in_r2scan_ev": 2.51, "levels": [{"charges": "0/−1", "above_valence_edge_in_hse06_ev": null, "below_conduction_edge_in_hse06_ev": null, "notes_on_hse06": ["Here there is no value, as a carrier is spread over the cell at charge −1."]}, {"charges": "−1/−2", "above_valence_edge_in_hse06_ev": null, "below_conduction_edge_in_hse06_ev": null, "notes_on_hse06": ["Here there is no value, as a carrier is spread over the cell at charge −1."]}, {"charges": "0/−2", "above_valence_edge_in_hse06_ev": 4.27, "below_conduction_edge_in_hse06_ev": -0.55, "above_valence_edge_in_r2scan_ev": 3.34, "notes_on_hse06": ["Here it lies above the conduction edge, so charge −2 is at best metastable."]}], "vertical_levels": [{"from_charge": "−2", "to_charge": "−1", "above_valence_edge_in_hse06_ev": 1.23, "below_conduction_edge_in_hse06_ev": 2.48}], "states_in_hse06": [{"charge": "0", "unpaired_electrons": 0, "lowest_of_the_charges_tried_at_fermi_levels": "throughout the gap", "unpaired_electrons_tried_in_either_method": [0], "starts": {"HSE06": 1, "r²SCAN": 1}, "largest_force_ev_per_angstrom": 0.025}, {"charge": "−1", "unpaired_electrons": 1, "carriers": "some spread over the cell", "atoms_with_most_spin": [{"atom": "Ga29", "spin": 0.03, "bonds": "O at 1.82, O at 1.87, O at 1.88, O at 1.89 Å"}], "unpaired_electrons_tried_in_either_method": [1], "starts": {"HSE06": 6, "r²SCAN": 14}, "largest_force_ev_per_angstrom": 0.011}, {"charge": "−2", "unpaired_electrons": 0, "carriers": "bound", "correction_included_in_hse06_ev": 0.58, "shortest_new_or_shortened_unbridged_contacts_between_the_films_cations": ["Ga2–Ga40 at 2.45 Å"], "trapped_pairs": [{"what": "a pair of electrons", "mainly_on": [{"atom": "Ga2", "share": 0.23, "bonds": "O at 1.90, O at 1.96, O at 2.09, O at 2.24, Ga at 2.45 Å"}, {"atom": "Ga40", "share": 0.22, "bonds": "O at 1.87, O at 1.93, O at 1.99, Ga at 2.45 Å"}, {"atom": "O74", "share": 0.12, "bonds": "Ga at 1.86, Ga at 1.87, Ga at 2.01 Å"}]}], "unpaired_electrons_tried_in_either_method": [0], "starts": {"HSE06": 1, "r²SCAN": 25}, "largest_force_ev_per_angstrom": 0.007, "relaxed_positions_of_atoms_that_moved_over_0.15_angstrom": {"Ga2": [5.43, 0.05, 0.17], "Ga17": [3.52, 9.34, 6.11], "Ga29": [6.79, 7.97, 3.42], "Ga30": [4.87, 10.02, 3.43], "Ga40": [7.49, 10.2, 1.7], "O44": [9.19, 5.63, 4.81], "O49": [10.4, 9.11, 0.7], "O53": [7.67, 8.25, 5.0], "O61": [2.79, 0.72, 5.57], "O62": [0.76, 3.08, 5.69], "O70": [6.33, 10.7, 9.2], "O74": [6.73, 9.98, 3.39], "O76": [7.71, 8.22, 1.82], "O77": [0.41, 10.1, 8.34], "O78": [4.99, 10.15, 5.25], "O79": [8.92, 10.78, 9.94], "O80": [8.39, 0.56, 4.85], "O84": [4.91, 8.17, 3.08], "O85": [5.22, 1.95, 10.07], "O95": [4.28, 0.57, 2.02], "O98": [2.14, 8.63, 9.62]}}]}